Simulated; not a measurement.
{"formula": "Rb3BaPu2O9", "space_group": "Cm", "property": "band gap", "method": {"name": "HSE06, without phonons or spin–orbit coupling", "program": "dft", "known_error": "We have no test on such magnets, and in our tests on four magnetic dioxides of actinides HSE06 missed the measured gap by 0.3 eV on average."}, "notes": ["Whether the gap is direct is judged in the zone of the magnetic cell, which is twice as large as the crystal's primitive cell and folds its bands.", "HSE06 with spin–orbit coupling isn't set up here for magnets.", "Spin–orbit coupling, which is left out, splits a partly filled f shell, and may change this gap markedly.", "The remaining notes are on the crystal's structure and ground state.", "A partly filled 5f shell has several states in r²SCAN, and a calculation can end in one that is up to 0.1 eV per atom above the lowest, with another gap and another ranking of the magnetic orders. An order of the 5f electrons can distort a crystal far more here than it really does: in our tests it strained a cubic one by 3.5%.", "r²SCAN puts the filled 5f levels of plutonium too high and the empty ones too low, so the real gap may be much wider than r²SCAN's, as it was by 1.5 to 2 eV in our tests of three dioxides.", "r²SCAN can choose the wrong magnetic order, or give one to a crystal that really has none."], "caution": "The crystal's structure or ground state is in some doubt; see the notes after the results.", "values": {"band_gap_eV": 2.44, "gap_type": "indirect", "least_direct_gap_eV": 2.48, "band_gap_with_spin_orbit_eV": null}, "structure": {"cell": {"a": 10.908, "b": 6.254, "c": 7.815, "beta": 90.34}, "sites": [["Rb", "2a", 0, 0, 0], ["Rb", "2a", 0.3301, 0, 0.6625], ["Rb", "2a", 0.6649, 0, 0.33], ["Ba", "2a", 0.9991, 0, 0.4965], ["Pu", "2a", 0.3287, 0, 0.1501], ["Pu", "2a", 0.6662, 0, 0.8487], ["O", "2a", 0.1777, 0, 0.2957], ["O", "2a", 0.5209, 0, 0.9971], ["O", "2a", 0.8061, 0, 0.7033], ["O", "4b", 0.0902, 0.2796, 0.7046], ["O", "4b", 0.2525, 0.249, 0.9955], ["O", "4b", 0.4006, 0.22, 0.294]], "relaxed_in": "r²SCAN", "starting_structure": "a calculated one from the Alexandria database"}, "ground_state": {"method": "r²SCAN", "program": "dft", "energy_above_hull_meV_per_atom": 52, "band_gap_eV": 0.74, "band_gap_with_spin_orbit_eV": 0.57, "magnetic_order": "antiferromagnetic"}, "notes_on_the_results": {"notes": ["The remaining notes are on the crystal's structure and ground state.", "The crystal's relaxation began in space group P-3m1 with 15 atoms in the primitive cell, and didn't keep that symmetry.", "The ground state's moments on plutonium are the spins alone, without the orbital moments that spin–orbit coupling brings. The real moments on plutonium, and their order, may be quite different, or they may vanish."]}, "run_times": {"this_property": ["HSE06 single point with band energies (30 atoms, 16 k-points, bands at 4 k-points, spin-polarised): 19 min on 16 vCPUs (Intel Xeon).", "HSE06 single point with band energies (30 atoms, 16 k-points, bands at 4 k-points, spin-polarised): 18 min on 32 vCPUs (Intel Xeon).", "PBEsol+U single point, 2 runs (30 atoms, 9 k-points, spin-polarised): 84 s to 2.2 min each on 4 vCPUs (Intel Xeon).", "PBEsol+U search for the lowest filling of the orbitals (30 atoms, 9 k-points, spin-polarised, light settings): 16 min on 4 vCPUs (Intel Xeon).", "HSE06 single point with band energies, with its SCF unconverged (30 atoms, 16 k-points, bands at 4 k-points, spin-polarised): 5.0 min on 32 vCPUs (Intel Xeon).", "Together these used 18 vCPU-hours."]}}